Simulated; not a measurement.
{"formula": "Fe4CoIr7", "space_group": "P-3m1", "property": "relaxed structure and formation energy", "method": {"name": "r²SCAN", "program": "dft", "known_error": "On magnetic metals in our tests, it missed measured formation enthalpies by 0.08 eV per atom and volumes by 2% on average. Its competing phases and elements may have used any of our builds. Put on one zero, their energies agreed within 0.13 meV per atom in nine of ten, but about one magnetic run in fifty ended in another state."}, "notes": ["A learned potential took the relaxation's first steps, and DFT finished it. No distortion of lower symmetry was looked for, except any that an order of spins or orbitals brings, so the crystal may be unstable against one.", "The values with spin–orbit coupling rest on a further run, with no atom moved and the spins started along c. All the others leave it out.", "The hull is built from a list of measured and predicted phases of these elements, in the same method. Most of those were relaxed by a learned potential and then loosely by DFT, which in a few left the potential's cell as it was.", "In our tests the cohesive energies of 22 transition metals missed by 0.4 eV per atom on average, and a compound carries its elements' errors in proportion.", "The states at the Fermi level are averaged over about 0.1 eV.", "A label such as Fe1 counts that element's sites, in the structure's order.", "The formation energy is relative to ferromagnetic bcc Fe, ferromagnetic fcc Co (lower in r²SCAN than its usual form) and fcc Ir.", "Our list of phases has no other structure of this formula, so none was compared.", "r²SCAN puts the magnetic metals Cr, Fe and Co too low in energy beside many of their compounds, so one that has been made can seem unstable, most of all where that element is among its competing phases. In our tests, the formation energies of CoSb, Co₂P, Zr₂Co, HfCo₂, FeGe, FeSi and Cr₃Si lay about 0.1 to 0.2 eV per atom above measured ones, but those of Pt's alloys with Cr or Fe (CrPt₃, FePt, FePt₃ and Fe₃Pt) lay about as far below.", "r²SCAN can give a metal moments that are too large, or that the real one lacks, and can choose the wrong order."], "caution": "Some of these results are doubtful; see the notes after them.", "values": {"formation_energy_eV_per_atom": -0.054, "energy_above_hull_meV_per_atom": 92, "cohesive_energy_eV_per_atom": 6.16, "band_gap_eV": 0.0, "states_at_fermi_level_per_eV_per_atom": 0.92, "unenhanced_sommerfeld_coefficient_mJ_per_K2_per_mol_of_atoms": 2.17, "density_g_per_cm3": 16.83, "volume_Å3_per_atom": 13.39, "magnetic_order": "antiferromagnetic", "kind_of_order_is_decided_in_this_method": false, "net_moment_μB_per_formula_unit": 0.0, "formation_energy_with_spin_orbit_eV_per_atom": -0.061, "band_gap_with_spin_orbit_eV": 0.0, "states_at_fermi_level_with_spin_orbit_per_eV_per_atom": 0.89, "dimensions_of_bonding": 3, "is_polar": false, "nearest_neighbours_Å": {"Co–Ir": 2.6, "Fe–Ir": 2.61}, "neighbours": {"Fe1 and Fe2": "6 Ir at 2.61 to 2.63 Å and 6 Fe at 2.69 Å [cuboctahedron]", "Co": "6 Ir at 2.60 Å and 6 Co at 2.69 Å [cuboctahedron]", "Ir1": "6 Fe at 2.63 Å and 6 Ir at 2.69 Å [cuboctahedron]", "Ir2 and Ir3": "3 Fe at 2.61 Å and 9 Ir at 2.69 to 2.78 Å [cuboctahedron]", "Ir4": "3 Co at 2.60 Å, 3 Fe at 2.62 Å and 6 Ir at 2.69 Å [cuboctahedron]"}, "lowest_mixture_of_other_formulas": [{"formula": "FeIr7", "space_group": "Fm-3m", "share_of_atoms": 0.444, "formation_energy_eV_per_atom": -0.071, "structure_is_from": "Alexandria"}, {"formula": "FeIr", "space_group": "Pm-3m", "share_of_atoms": 0.389, "formation_energy_eV_per_atom": -0.2, "structure_is_by_analogy": true}, {"formula": "FeCo", "space_group": "Pm-3m", "share_of_atoms": 0.167, "formation_energy_eV_per_atom": -0.219, "structure_is_from": "the Materials Project"}], "energy_above_that_mixture_meV_per_atom": 92}, "structure": {"cell": {"a": 2.69, "c": 25.642}, "sites": [["Fe", "2d", "1/3", "2/3", 0.1638], ["Fe", "2d", "1/3", "2/3", 0.4174], ["Co", "1a", 0, 0, 0], ["Ir", "1b", 0, 0, 0.5], ["Ir", "2c", 0, 0, 0.2455], ["Ir", "2d", "1/3", "2/3", 0.6644], ["Ir", "2d", "1/3", "2/3", 0.9187]], "relaxed_in": "r²SCAN", "before_relaxation": {"source": "a calculated one from the Alexandria database", "space_group": "P-3m1", "cell": {"a": 2.697, "c": 25.725}, "sites": [["Fe", "2d", "1/3", "2/3", 0.1646], ["Fe", "2d", "1/3", "2/3", 0.4169], ["Co", "1a", 0, 0, 0], ["Ir", "1b", 0, 0, 0.5], ["Ir", "2c", 0, 0, 0.2457], ["Ir", "2d", "1/3", "2/3", 0.6642], ["Ir", "2d", "1/3", "2/3", 0.9185]]}}, "notes_on_the_results": {"notes": ["The magnetic order is undecided, since the lowest states are too close to rank with confidence."]}, "run_times": {"relaxation_and_ground_state": ["The learned potential PET-OMat, first guess at the structure, which DFT may not use (12 atoms): 8 s on 4 vCPUs (AMD EPYC).", "r²SCAN single point, 2 runs (12 atoms): 14 s (441 k-points, light settings) and 15 s (81 k-points, spin-polarised) on 4 vCPUs (Intel Xeon).", "r²SCAN single point, 27 runs (spin-polarised): from 9 s (12 atoms, 441 k-points, light settings) to 2.9 min (24 atoms, 256 k-points, light settings) on 16 vCPUs, summing to 21 min.", "r²SCAN relaxation, 7 runs (spin-polarised): from 24 s (12 atoms, 392 k-points, 5 steps) to 2.4 min (24 atoms, 120 k-points, 6 steps) on 16 vCPUs (Intel Xeon), summing to 8.3 min.", "r²SCAN single point with band energies (24 atoms, 324 k-points, bands at 98 k-points, spin-polarised): 88 s on 16 vCPUs (Intel Xeon).", "r²SCAN single point with density of states (24 atoms, 121 k-points, 968-point k-mesh for the density of states, spin-polarised): 83 s on 16 vCPUs (AMD EPYC).", "r²SCAN+SOC single point with density of states (24 atoms, 121 k-points, 968-point k-mesh for the density of states): 4.3 min on 16 vCPUs (Intel Xeon).", "Together these used 9.7 vCPU-hours."]}}